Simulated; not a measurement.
{"formula": "C2H14B2N2", "space_group": "P2_1/c", "property": "band gap under pressure", "method": {"name": "r²SCAN+rVV10, from cells of slightly less and more volume with the shape and atoms relaxed, at 0 K", "program": "dft", "known_error": "In our tests of r²SCAN on nine mostly stiff crystals without moments, the gap's dE/d ln V was on average 1.0 eV from the measured one and its dE/dP 7 meV per GPa, though a soft crystal's error per GPa can be many times that."}, "notes": ["Its molecules, chains or layers are only weakly bound to one another, so the modulus, and any slope per GPa, is rough.", "The remaining notes are on the crystal's structure and ground state.", "In a crystal of molecules, the gap in r²SCAN+rVV10 was typically 35 to 45% narrower than by G₀W₀ in our tests."], "caution": "Some of these results are doubtful; see the notes after them.", "structure": {"cell": {"a": 8.562, "b": 8.43, "c": 8.78, "beta": 96.07}, "sites": [["C", "4e", 0.1447, 0.1943, 0.3077], ["C", "4e", 0.2778, 0.6171, 0.3859], ["H", "4e", 0.0555, 0.1878, 0.3869], ["H", "4e", 0.0907, 0.1681, 0.1927], ["H", "4e", 0.0938, 0.6073, 0.923], ["H", "4e", 0.1614, 0.6317, 0.7105], ["H", "4e", 0.1704, 0.6015, 0.4411], ["H", "4e", 0.1964, 0.1877, 0.8095], ["H", "4e", 0.2531, 0.594, 0.2635], ["H", "4e", 0.3206, 0.1012, 0.4588], ["H", "4e", 0.3543, 0.0884, 0.281], ["H", "4e", 0.358, 0.7031, 0.0226], ["H", "4e", 0.3669, 0.5339, 0.4345], ["H", "4e", 0.4085, 0.2066, 0.1023], ["H", "4e", 0.453, 0.0618, 0.6362], ["H", "4e", 0.4769, 0.7156, 0.6994], ["B", "4e", 0.2016, 0.6009, 0.8438], ["B", "4e", 0.4978, 0.6961, 0.8377], ["N", "4e", 0.2674, 0.0746, 0.3515], ["N", "4e", 0.3358, 0.7182, 0.9067]], "relaxed_in": "r²SCAN+rVV10", "starting_structure": "a measured one from the Crystallography Open Database"}, "values": {"gap_slope_with_pressure_meV_per_GPa": 74.8, "gap_slope_with_log_volume_eV": -0.74, "least_direct_gap_slope_with_log_volume_eV": -0.65, "hydrostatic_bulk_modulus_GPa": 9.8}, "ground_state": {"method": "r²SCAN+rVV10", "program": "dft", "energy_above_hull_meV_per_atom": 149, "band_gap_eV": 6.4, "magnetic_order": "none"}, "notes_on_the_results": {"notes": ["With 2% less and more volume (steps of 0.02 in ln V), and the shape and atoms relaxed, the pressure changes by +0.21 and −0.18 GPa, which is a bulk modulus of 9.8 GPa. Each 1% of volume changes a by 0.30%, b by 0.23% and c by 0.51%, and the angles too.", "The r²SCAN+rVV10 gap changes by +14 meV when squeezed and by −15 meV when stretched, so dE/d ln V is −0.74 eV and dE/dP is 74.8 meV per GPa.", "The least direct gap changes by +13 meV when squeezed and by −13 meV when stretched, so its dE/d ln V is −0.65 eV and its dE/dP is 65.7 meV per GPa.", "A slope of under 1 eV in the volume is within the method's error, so even its sign is unsure.", "The remaining notes are on the crystal's structure and ground state.", "Its volume ends 5% smaller than in the measured structure from which it began. The calculation leaves out thermal and zero-point expansion."]}, "run_times": {"this_property": ["r²SCAN+rVV10 relaxation in a fixed cell, 9 runs (80 atoms, 72 k-points): from 19 s (1 step) to 85 s (7 steps) on 16 vCPUs, summing to 5.7 min.", "r²SCAN+rVV10 single point with band energies, 3 runs (80 atoms, 3×3×3 k-mesh, bands at 46 k-points): 14 to 22 s each on 16 vCPUs, summing to 53 s.", "Together these used 1.8 vCPU-hours."]}}